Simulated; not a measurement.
{"formula": "Li3Y2NpTe6", "space_group": "C2/m", "property": "magnetic ordering temperature, exchange couplings and magnons", "method": {"name": "r²SCAN+rVV10 fit to collinear orders' energies, with a classical Monte Carlo", "program": "The DFT code and UppASD 6.0.2", "known_error": "Our tests had too few crystals with such spins to give its error."}, "notes": ["These values belong to the calculated collinear order, which may well not be the real one, and another order would have others.", "The couplings are from the energies of collinear orders, with the relaxed crystal held. 10 runs were made, in cells of up to 24 atoms. The k-meshes have 30 to 32 points.", "The Curie–Weiss temperature is much rougher than an ordering temperature, and can have the wrong sign where couplings compete.", "With the same couplings, quantum spins S would have mean-field and Curie–Weiss temperatures (S + 1)/S times as large as these classical ones.", "The remaining notes are on the crystal's structure and ground state.", "A partly filled 5f shell has several states in r²SCAN, and a calculation can end in one that is up to 0.1 eV per atom above the lowest, with another gap and another ranking of the magnetic orders.", "The ground state's moments on neptunium are the spins alone, without the orbital moments that spin–orbit coupling brings. The real moments on neptunium, and their order, may be quite different, or they may vanish.", "With moments on an open 5f shell, the gap in r²SCAN+rVV10 was typically one to two thirds of HSE06's in our tests, both without spin–orbit coupling, which may narrow them.", "With spin–orbit coupling a gap in r²SCAN+rVV10 is usually too narrow, so it needn't be nearer the real one than the gap without.", "r²SCAN+rVV10 can choose the wrong magnetic order, or give one to a crystal that really has none."], "caution": "Some of these results are doubtful; see the notes after them.", "values": {"curie_temperature_K": null}, "structure": {"cell": {"a": 7.565, "b": 13.072, "c": 7.457, "beta": 109.66}, "sites": [["Li", "2a", 0, 0, 0], ["Li", "4g", 0, 0.3329, 0], ["Y", "4h", 0, 0.1662, 0.5], ["Np", "2d", 0, 0.5, 0.5], ["Te", "4i", 0.2461, 0, 0.7578], ["Te", "8j", 0.2444, 0.1698, 0.2433]], "relaxed_in": "r²SCAN+rVV10", "starting_structure": "a calculated one from the Alexandria database"}, "ground_state": {"method": "r²SCAN+rVV10", "program": "dft", "energy_above_hull_meV_per_atom": 0, "magnetic_order": "ferromagnetic", "kind_of_order_is_decided_in_this_method": false}, "notes_on_the_results": {"notes": ["The fit is too poor for any of the figures below to be given as a value. Such a misfit comes from couplings of more than two spins, from orbitals that are filled differently in different orders, or from longer couplings than could be fitted.", "They are fitted to E = −Σ J e·e over pairs of unit vectors, so a positive J favours parallel spins. There are 4 couplings, out to 8.7 Å, which take in those of longer bonds. Of the couplings, 2 are too small to tell from none, and taken as none. The fit misses the energies by 0.19 meV per spin, where those energies span 1.8 meV per spin. The spins are Np 4.0 μB, by the orders' net moments. Spin–orbit coupling is left out, and the functional describes the f moments of Np badly, so what follows may be far from the truth.", "The chief couplings in meV, each with the first atom's number of such neighbours: Np–Np −0.42 (2 at 7.56 Å), +0.36 (4 at 7.56 Å).", "All of one atom's couplings add up to: Np +0.60 meV.", "Cooled in UppASD, the model ends in a spiral or canted state, 0.27 meV per spin below this order. That gain is 47.2% of the cooled state's energy. In that state the Np–Np pairs at 7.56 Å that are parallel in this order have a mean cosine of +0.06. The gain is under twice what the fit misses its own energies by, so it doesn't show which state is really lower.", "In a classical Monte Carlo (UppASD) the cooled state orders at 1.4 K, against 4.4 K in mean field. That state isn't the collinear order that was calculated. In one direction its order has next to no stiffness, since its layers or chains are hardly coupled or since couplings cancel, and a lone layer or chain of such spins never quite orders. So the Monte Carlo's figure is only an estimate: the temperature at which the order spreads across the finite sample that was simulated, or across one of its layers. Whether and where the real crystal orders would depend on its anisotropy and on quantum fluctuations, which are left out. The Curie–Weiss temperature is +2.3 K for these classical spins.", "The remaining notes are on the crystal's structure and ground state.", "The magnetic order is undecided, since the lowest states are too close to rank with confidence.", "The gap depends on the order: in r²SCAN+rVV10 and on the same k-points, another state, with opposed spins and no net moment, has a gap that is 0.10 eV wider."]}, "run_times": {"this_property": ["r²SCAN+rVV10 single point, 10 runs (24 atoms, spin-polarised): from 71 s (30 k-points) to 4.5 min (32 k-points) on 16 vCPUs (Intel Xeon), summing to 27 min.", "UppASD, classical Heisenberg Monte Carlo temperature scan with the model's ground state (1 spin and 3 couplings per cell, supercells of some thousands of spins): 60 s on 16 vCPUs (AMD EPYC).", "Together these used 7.6 vCPU-hours."]}}